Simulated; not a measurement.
{"formula": "SrO", "space_group": "Fm-3m", "property": "the optical frequencies, with the atoms that move in each", "method": {"name": "lattice dynamics at Γ, starting from the crystal as relaxed in vdW-DF-cx", "program": "VASP 6.6.1", "run_in": "vdW-DF-cx", "as_run": ["VASP calculated the vibrations at Γ from displacements in vdW-DF-cx, for the relaxed crystal."], "in_general": "The harmonic frequencies at the zone centre of the primitive cell are calculated in the ground state's own method and magnetic order, for a metal or an insulator. They leave out the longitudinal shift, anharmonicity and the rest of the zone, so they can't show that a crystal is stable. Against 15 or more crystals' measurements, r²SCAN's and HSE06's highest frequency was typically 2 or 3% off, more if soft. Our DFT code gives the force constants, or VASP the forces on displaced atoms, from which our own scripts take them. The scripts impose the crystal's symmetry and the acoustic sum rule, and find the modes."}, "notes": ["VASP calculated the vibrations at Γ from displacements in vdW-DF-cx, for the relaxed crystal."], "structure": {"cell": {"a": 5.136}, "sites": [["Sr", "4a", 0, 0, 0], ["O", "4b", 0.5, 0.5, 0.5]], "relaxed_in": "vdW-DF-cx", "starting_structure": "a measured one from the Crystallography Open Database"}, "values": {"lowest_optical_vibration_at_Γ_in_cm⁻¹": 213, "highest_vibration_at_Γ_without_the_longitudinal_shift_in_cm⁻¹": 213}, "notes_on_the_results": {"notes": ["Optical vibrations at Γ in cm⁻¹: 213 (×3). Its kinetic energy is 85% O and 15% Sr. In a polar crystal these are the transverse frequencies.", "Each element's frequency in cm⁻¹, if one of its atoms moved in every primitive cell, all in step, with the other atoms held, as a root mean square over sites and directions: Sr 84 and O 196. That leaves out the forces between an atom and its own copies, the nearest 3.6 Å away, so an atom that moved alone could be far faster. The root mean square of all the frequencies at Γ, with the three acoustic ones as zero, is 151 cm⁻¹."]}, "run_times": {"this_calculation": ["VASP, vdW-DF-cx forces in one displaced cell for Γ phonons, 2 runs (2 atoms, 7×7×7 k-mesh): 19 to 22 s each on 16 vCPUs."]}}